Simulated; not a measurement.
{"formula": "La2Cu4SnGe3", "space_group": "P-4m2", "property": "Mössbauer parameters", "of": {"nucleus": "119Sn"}, "method": {"name": "r²SCAN", "program": "dft", "known_error": "In our tests its isomer shifts missed 27 measured ones by 0.12 mm/s on average, and its splittings were typically a quarter off, and too large for tin(II)."}, "notes": ["The parameters are for atoms at rest. Velocities are for the γ ray of 23.87 keV. The splitting has the sign of eQVzz, for the excited level's tabulated quadrupole moment Q of −132 mb (Stone, IAEA, INDC(NDS)-0833, 2021).", "The isomer shift is against CaSnO₃ or SnO₂, from the density at the nucleus by a straight line that is fitted to the measured shifts of 27 sites. How well it ranks similar crystals hasn't been tested.", "Spin–orbit coupling is left out, which can move the gradients at and beside Sn. In our tests it moved some heavy elements' by next to nothing, and Bi's in Bi₂Se₃ by over half."], "structure": {"cell": {"a": 4.293, "c": 10.259}, "sites": [["La", "2g", 0, 0.5, 0.2334], ["Cu", "1a", 0, 0, 0], ["Cu", "1b", 0.5, 0.5, 0], ["Cu", "2g", 0, 0.5, 0.6417], ["Sn", "1c", 0.5, 0.5, 0.5], ["Ge", "1d", 0, 0, 0.5], ["Ge", "2g", 0, 0.5, 0.877]], "relaxed_in": "r²SCAN", "starting_structure": "a calculated one from the Alexandria database"}, "values": {"sites": {"Sn": {"isomer_shift_mm_per_s": 1.92, "quadrupole_splitting_mm_per_s": 1.73, "Vzz_1e21_V_per_m2": -20.8, "asymmetry": 0, "Vzz_axis": "along c"}}}, "ground_state": {"method": "r²SCAN", "program": "dft", "energy_above_hull_meV_per_atom": 33, "magnetic_order": "none"}, "notes_on_the_results": {"notes": ["By Löwdin's projections, Sn's valence shell holds 1.43 s and 2.91 p electrons, of which the p orbital along the axis of Vzz holds 1.17 electrons, and the two across it 0.87 each on average. These counts move charge from anions to cations, so they compare only between sites with like neighbours, and to about 0.03 electron. In our tests such counts followed large changes of a gradient, but not always those of about 10%. In a few test crystals an s electron was worth about +3.6 mm/s of shift, and a p electron −0.4."]}, "run_times": {"this_property": ["r²SCAN single point with electric field gradients (10 atoms, 2,048 k-points): 44 s on 16 vCPUs (AMD EPYC).", "r²SCAN single point with electric field gradients (10 atoms, 968 k-points): 69 s on 4 vCPUs (AMD EPYC).", "r²SCAN single point (10 atoms, 486 k-points): 64 s on 4 vCPUs (AMD EPYC).", "Together these used 21 vCPU-minutes."]}}